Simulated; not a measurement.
{"formula": "NaLiB2N2H10", "space_group": "P-1", "property": "point defect", "of": {"defect": "H vacancy", "site": ["H", "2i", 0.4738, 0.5898, 0.6231]}, "method": {"name": "r²SCAN supercell at one k-point, searched from several starting structures in PBEsol, corrected for its size, and set against HSE06's band edges", "program": "VASP 6.6.1, with our DFT code for the band edges and the permittivity, and pydefect 0.10.1 for the correction"}, "notes": ["The remaining notes are on the crystal's structure and ground state.", "The gap in r²SCAN is typically 20 to 30% too narrow, by our tests."], "caution": "Some of these results are doubtful; see the notes after them.", "structure": {"cell": {"a": 5.056, "b": 7.147, "c": 8.777, "alpha": 102.55, "beta": 101.36, "gamma": 109.6}, "sites": [["Na", "2i", 0.1476, 0.268, 0.4813], ["Li", "2i", 0.4907, 0.061, 0.8697], ["B", "2i", -0.0366, 0.8717, 0.2478], ["B", "2i", 0.3551, 0.6894, 0.6967], ["N", "2i", 0.1078, 0.7573, 0.1429], ["N", "2i", 0.4883, 0.2214, 0.1163], ["H", "2i", 0.0452, 0.9756, 0.7941], ["H", "2i", -0.0232, 0.6825, 0.0262], ["H", "2i", 0.0974, 0.5725, 0.6704], ["H", "2i", 0.1159, 0.9365, 0.3904], ["H", "2i", 0.1325, 0.6419, 0.1868], ["H", "2i", 0.2677, 0.1704, 0.0979], ["H", "2i", 0.2911, 0.2366, 0.7577], ["H", "2i", 0.3625, 0.8316, 0.6373], ["H", "2i", 0.4738, 0.5898, 0.6231], ["H", "2i", 0.5394, 0.341, 0.0678]], "relaxed_in": "r²SCAN", "starting_structure": "a calculated one from the Open Quantum Materials Database"}, "values": {"host_band_gap_eV": 5.56, "stable_charges": [1, 0, -1], "further_charges_may_be_stable": true, "transition_levels": [{"charges": "+1/0", "above_valence_band_eV": 3.5, "below_conduction_band_eV": 2.06}, {"charges": "0/-1", "above_valence_band_eV": 5.02, "below_conduction_band_eV": 0.54}], "formation_energy_with_fermi_level_at_valence_band_top_eV": {"+1": -1.78, "0": 1.71, "-1": 6.74}, "formation_energy_with_fermi_level_in_mid_gap_eV": 1.0, "growth_for_these_energies": {"chemical_potentials_from_elements_at_0_K_eV": {"H": -0.03}, "in_equilibrium_with": ["the phases into which the crystal would decompose, in its place", "solid BN from the Materials Project", "solid NH₃ from the Materials Project", "solid LiNH₂ from the Materials Project", "solid Li(NH₃)BH₄ from the Materials Project"]}, "unpaired_electrons": {"+1": 0, "0": 1, "-1": 0}, "capture_of_a_carrier": {"charge_before": 0, "captures": "hole", "zero_phonon_line_eV": 3.5, "relaxation_energy_eV": 1.86, "mean_phonon_energy_meV": 98, "huang_rhys_factor": null, "classical_barrier_to_nonradiative_capture_eV": 0.36, "emission_peak_if_radiative_eV": 1.64, "emission_width_at_300_K_eV": 1.03}}, "ground_state": {"method": "r²SCAN", "program": "our DFT code", "energy_above_hull_meV_per_atom": 34, "magnetic_order": "none"}, "notes_on_the_results": {"notes": ["Charges from +3 to −1 were calculated, in a supercell of 128 atoms whose images lie 10.0 Å apart. There, at one mean-value k-point, away from Γ, VASP relaxed ten defect structures with PBEsol, and then, with r²SCAN, the best at each charge that the defect held. A relaxation stops, often at its first step in the second functional, once it is predicted to gain under 4 meV more in the first or 8 meV in the second, and that gain is counted. One that runs out of steps may have up to 50 meV left. The size correction (after Kumagai and Oba) uses a static permittivity of 3.9 to 5.5 by axis. Of two sites it is on the one that is lowest at a charge of +1, by 0.34 eV in PBEsol. Its other charges were started only there, and on another site its levels may differ. Of the ten sites that H has, only three were calculated.", "Aligned by the mean electrostatic potential, HSE06's valence-band top lies 0.64 eV below r²SCAN's, and its conduction-band bottom 0.32 eV above r²SCAN's, whose gap is 4.59 eV with the supercell's settings. Unless it is said below, a deep level stays put while those edges move, so its depth changes by that edge's shift.", "At a charge of +1, its nearest B (at first 1.23 Å away) moves about 0.5 Å outwards. At a charge of 0, with one unpaired electron and 70% of the atoms' spin on one B, its nearest B (at first 1.23 Å away) moves about 0.05 Å outwards. At a charge of −1, its nearest B (at first 1.23 Å away) moves about 0.05 Å inwards.", "By these energies the crystal can't form from H₂ and N₂ at 1000 K and 1 bar (−0.71 eV for H and −1.03 eV for N), so, of the growths that its competing phases allow, the one that needs the least of those gases is taken, whether or not it is the best. These energies put the crystal 34 meV per atom above its competing phases of other formulas, so it is taken as level with them, which narrows the chemical potentials' range or fixes them.", "At a charge of 0 the defect can capture a hole from the valence-band top, which frees 3.50 eV. The atoms then move, by 4.5 amu^½ Å in mass-weighted distance, and give 1.86 eV to phonons, so the emission peaks at 1.64 eV. Of that relaxation, 0.42 eV is the correction for the cell's size, mostly for the ions' polarisation beyond it. The motion and its forces are only those within the cell. By the forces that set off that motion, the phonons' mean energy is 98 meV, and so the Huang–Rhys factor is 19. That makes the band 1.01 eV wide at half its height in the cold, and 1.03 eV at 300 K. The two states' parabolas cross 0.36 eV up, which is the classical barrier to capture without light. Any error in HSE06's gap passes into these energies. Stiff modes rule the phonons' mean energy, and far softer ones the atoms' motion, so that Huang–Rhys factor can't be trusted. The hole is taken from its band's edge, though by this method it first traps itself in this crystal, by 1.13 eV, which would lower the zero-phonon line by as much. In our tests in GaN, this method's emission peaks were 0.15 to 0.9 eV too low.", "It didn't settle on every site, so a lower one may have been missed.", "A separate search, for the crystal's doping limits, found this defect lower, with a formation energy at the valence-band top of 5.13 eV at a charge of −1, though perhaps on another site. So a stable charge or a level may be missing or wrong here.", "With the Fermi level less than 1.78 eV above the valence-band top its energy is below zero, so it would form until it had pushed the Fermi level back.", "HSE06 often makes so wide a gap too narrow, by a few tenths of an eV or, in the widest, by over 2 eV, so levels may lie further from one edge or both than is given, and one just inside the true gap may be missed. The edges' error also passes into the formation energies of charged states, and of those with a shallow or localised carrier.", "The remaining notes are on the crystal's structure and ground state.", "Learned potentials relaxed some other structures of this formula and put them higher, and DFT didn't calculate them, so one may still be lower."], "on_the_method": {"known_error": "This sort of defect wasn't checked systematically, but donors' levels deeper than 0.1 eV were 0.4 eV from measured ones on average, and anion vacancies' 0.6 eV; formation energies were 0.5 eV off for Schottky and Frenkel pairs, nearly all in halides, and a like calculation of neutral oxygen vacancies was 0.8 eV off."}}, "run_times": {"this_property": ["Our DFT code, r²SCAN single point (32 atoms, 48 k-points): 3 s on 16 vCPUs (AMD EPYC).", "Our DFT code, HSE06 single point with band energies (32 atoms, 24 k-points, bands at 1 k-point): 50 s on 16 vCPUs (Intel Xeon).", "Our DFT code, r²SCAN single point with band energies (32 atoms, 72 k-points, bands at 4 k-points): 7 s on 16 vCPUs (Intel Xeon).", "Our DFT code, r²SCAN DFPT Γ-point phonons, permittivity and Born charges with their ground state (32 atoms, 48 k-points, further k-points of its own for the field's response): 49 s on 16 vCPUs (AMD EPYC).", "pydefect, finite-size charge corrections, 10 runs: 2 to 4 s each on 4 vCPUs, summing to 27 s.", "Its runs, timed or not, include those on the perfect crystal, and any on an element, but not those behind its hull of competing phases."]}}